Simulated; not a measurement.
{"formula": "AgAu4Zn5", "space_group": "P4/mmm", "property": "electric field gradients and quadrupole couplings", "method": {"name": "r²SCAN", "program": "dft", "known_error": "These runs use's own PAW data, which differ from the ground state's."}, "notes": ["The gradients are for atoms at rest. Vzz is the tensor's principal value of largest size. A coupling is the size of eQVzz/h, for the isotope's tabulated quadrupole moment Q (Stone, IAEA, INDC(NDS)-0833, 2021). A site's number counts its element's sites in the structure's order.", "Spin–orbit coupling is left out, which can move the gradients at and beside Au. In our tests it moved some heavy elements' by next to nothing, and Bi's in Bi₂Se₃ by over half."], "caution": "Some of these results are doubtful; see the notes after them.", "values": {"sites": {"Ag": {"Vzz_1e21_V_per_m2": -0.95, "asymmetry": 0.0}, "Au1": {"Vzz_1e21_V_per_m2": -2.36, "asymmetry": 0.0, "Vzz_axis": "along c", "isotope": "197Au", "quadrupole_coupling_size_MHz": 31.2, "highest_NQR_line_MHz": 15.6}, "Au2": {"Vzz_1e21_V_per_m2": -2.3, "asymmetry": 0.0, "Vzz_axis": "along c", "isotope": "197Au", "quadrupole_coupling_size_MHz": 30.5, "highest_NQR_line_MHz": 15.2}, "Zn1": {"Vzz_1e21_V_per_m2": null}, "Zn2": {"Vzz_1e21_V_per_m2": -0.19, "asymmetry": 0.0, "isotope": "67Zn", "quadrupole_coupling_size_MHz": 0.558, "highest_NQR_line_MHz": 0.167}, "Zn3": {"Vzz_1e21_V_per_m2": -0.06, "asymmetry": 0.0, "isotope": "67Zn", "quadrupole_coupling_size_MHz": 0.166, "highest_NQR_line_MHz": 0.05}}}, "structure": {"cell": {"a": 3.179, "c": 15.418}, "sites": [["Ag", "1a", 0, 0, 0], ["Au", "2g", 0, 0, 0.1989], ["Au", "2g", 0, 0, 0.3998], ["Zn", "1d", 0.5, 0.5, 0.5], ["Zn", "2h", 0.5, 0.5, 0.1012], ["Zn", "2h", 0.5, 0.5, 0.2996]], "relaxed_in": "r²SCAN", "starting_structure": "a calculated one from the Alexandria database"}, "ground_state": {"method": "r²SCAN", "program": "dft", "energy_above_hull_meV_per_atom": 18, "magnetic_order": "none"}, "notes_on_the_results": {"notes": ["In 10²¹ V/m², Vzz comes out as −0.09 (asymmetry 0.00) at Zn1. That isn't given as a value, since it changes much with the k-points.", "At Au2, a coarser mesh of k-points changes the gradient by 16%.", "By Löwdin's projections in the DFT code, Au1's d orbitals hold 9.79 electrons, and dxy + dx²−y² − (dxz + dyz)/2 − dz² is 0.00, with z along the axis of Vzz; Au2's d orbitals hold 9.79 electrons, and dxy + dx²−y² − (dxz + dyz)/2 − dz² is 0.00, with z along the axis of Vzz. These counts move charge from anions to cations, so they compare only between sites with like neighbours, and to about 0.03 electron. A positive imbalance makes Vzz more positive, but uneven p orbitals, which aren't counted, often outweigh it.", "The gradient at Au1 and Au2 is less sure than the known error says. Those of linear gold(I) were 11 to 38% too small, and those of square-planar gold(III) up to 1.9 mm/s off, most of all where the measured one is near zero.", "At Ag, Zn2 and Zn3, a coarser mesh of k-points may change the gradient by up to a quarter, or by 0.04 × 10²¹ V/m² where it is small."]}, "run_times": {"this_property": ["r²SCAN single point with electric field gradients (10 atoms, 2,592 k-points): 1.7 min on 4 vCPUs (Intel Xeon).", "r²SCAN single point with electric field gradients on a coarser k-mesh as a check (10 atoms, 1,176 k-points): 35 s on 4 vCPUs (Intel Xeon).", "r²SCAN single point (10 atoms, 576 k-points): 33 s on 4 vCPUs (AMD EPYC).", "Together these used 11 vCPU-minutes."]}}